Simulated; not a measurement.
{"formula": "Sr2Au4AlSn3", "space_group": "P-4m2", "property": "optical response and colour of a metal", "method": {"name": "r²SCAN", "program": "dft", "known_error": "In our tests on 21 metals, its reflectance near 633 nm missed the measured one by 4 percentage points in the median, but by 19 to 28 in copper, TiN and AuAl₂, and in an earlier test by 38 in VN."}, "notes": ["The spectrum is that of independent particles, without local fields or spin–orbit coupling. The free electrons' damping isn't calculated, but taken as 0.1 eV. The transitions between bands are smeared by 0.1 eV, and their lifetimes, which would smooth peaks and dips, are left out.", "A reflectance is a flat surface's at normal incidence, and the colour is that of its mirror reflection in daylight. They and ε are means over polarisations. The film is free-standing and has that mean ε, and the sunlight is AM1.5G. The sphere is far smaller than the wavelength, and a value for a range is a mean over photon energy.", "r²SCAN puts the filled d bands of Au too high, so any transitions from them begin too low, in a true metal by some tenths of an eV.", "The lowest plasmon is taken as the first energy at which ε₁ rises through zero with an ε₂ under 2, or under 5 if that zero is sharp. The strongest peak of energy loss can lie far higher. Over 8 eV ε₁ often grazes zero, so the plasmon can be many eV wide, and another zero could have counted. Its energy hasn't been tested against measurement."], "values": {"unscreened_plasma_energy_of_free_electrons_eV": 5.34, "least_unscreened_plasma_energy_over_polarisations_eV": 5.15, "polarisation_of_plasmon_and_onset": "none, as they are those of the mean ε", "lowest_plasmon_eV": 12.08, "interband_onset_eV": null, "reflectance_percent": {"450 nm": 49, "550 nm": 57, "633 nm": 56, "650 nm": 56}, "permittivity_at_633_nm": {"ε1": -2.3, "ε2": 18}, "interband_ε2": {"0.5 eV": 37, "0.75 eV": 32, "1 eV": 22, "1.25 eV": 17, "1.5 eV": 16, "2 eV": 18, "3 eV": 9.7, "5 eV": 5.7}, "plasmonic_quality_−ε1/ε2_at_633_nm": 0.13, "colour_CIELAB": {"L*": 80, "a*": -3, "b*": 6, "C*": 7}, "sunlight_absorbed_by_an_opaque_piece_percent": 38, "daylight_through_a_10_nm_film_percent": 28, "width_of_hyperbolic_range_eV": 0.0, "absorption_of_a_small_sphere_in_water_um2_per_um3": {"400 to 700 nm": 22, "700 to 1350 nm": 6.5}, "mean_interband_ε2_from_800_to_2500_nm": 24}, "structure": {"cell": {"a": 4.605, "c": 11.305}, "sites": [["Sr", "2g", 0, 0.5, 0.2454], ["Au", "1a", 0, 0, 0], ["Au", "1b", 0.5, 0.5, 0], ["Au", "2g", 0, 0.5, 0.6254], ["Al", "1c", 0.5, 0.5, 0.5], ["Sn", "1d", 0, 0, 0.5], ["Sn", "2g", 0, 0.5, 0.8651]], "relaxed_in": "r²SCAN", "starting_structure": "a calculated one from the Alexandria database"}, "ground_state": {"method": "r²SCAN", "program": "dft", "energy_above_hull_meV_per_atom": 23, "magnetic_order": "none"}, "notes_on_the_results": {"notes": ["The free electrons' plasma energy is 5.34 eV (5.4 across c and 5.1 along c). With the transitions between bands, the lowest plasmon lies at 12.08 eV, where the mean ε₁ rises through zero and ε₂, with the free electrons' part, is 1.1.", "The mean ε₂ of the transitions between bands is already over 1 at 0.3 eV, the lowest energy that is looked at, so no onset is given. A clear window, in which it stays under 1 just above the plasmon, is looked for only where the plasmon lies under 5 eV.", "At 633 nm, depending on the polarisation, it reflects 57% across c and 53% along c, a contrast of 4 points.", "The absorption of a small sphere of it in water has no strong, clear peak between 0.5 and 5 eV, but rises to 85 μm² per μm³ by 5 eV. The sphere's plasmon needs ε₁ near −3.5 and a small ε₂.", "From 2.45 eV to 2.78 eV, ε₁ is negative for one polarisation and positive for another, and that is the widest of several such stretches. But to count as hyperbolic it has to be larger in size than ε₂ in both, and no such range is 0.05 eV wide. Within that stretch it comes nearest at 2.56 eV, where ε is −6.1 + 11i across c and 0.71 + 9.9i along c."]}, "run_times": {"this_property": ["r²SCAN single point with independent-particle optics (10 atoms, 256 k-points, 128-point k-mesh for the optics, 150 bands, k·p interpolation between the k-points): 2.2 min on 4 vCPUs (AMD EPYC)."]}}